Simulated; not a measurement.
{"formula": "K4UO2(PO4)2", "space_group": "P4_2/nmc", "property": "lattice thermal conductivity", "of": {"temperature_K": 300}, "method": {"name": "the phonons' Boltzmann equation with three-phonon, four-phonon and isotope scattering, and wave-like tunnelling between branches, on forces from r²SCAN", "program": "The DFT code, phono3py 4.13 and FourPhonon 1.3, with our own scripts for the force constants", "known_error": "In our tests near 300 K, some in PBEsol, crystals that were too anharmonic for this method or had imaginary modes came out at 0.3 to 4 times the measured value."}, "notes": ["The crystal is taken as perfectly ordered, and any mixing of its elements on one kind of site, as in a solid solution, would usually lower the conductivity, and greatly if their masses differ widely.", "An element's sites are numbered in the order in which the structure lists them.", "Wavevectors q are in the reciprocal axes of the conventional cell.", "The vibrations are calculated without spin–orbit coupling, which can shift them with such heavy atoms.", "The remaining notes are on the crystal's structure and ground state.", "Where empty 5f levels set the gap, that in r²SCAN can be far narrower than a hybrid functional's, and we haven't tested it against measurement.", "With spin–orbit coupling a gap in r²SCAN is usually too narrow, so it needn't be nearer the real one than the gap without."], "caution": "Some of these results are doubtful; see the notes after them.", "values": {"conductivity_W_per_m_K": null}, "structure": {"origin_choice": 2, "cell": {"a": 6.901, "c": 11.843}, "sites": [["K", "8g", 0.25, 0.0024, 0.5784], ["U", "2a", 0.75, 0.25, 0.75], ["P", "4d", 0.25, 0.25, 0.331], ["O", "4c", 0.75, 0.25, 0.5961], ["O", "8g", 0.25, 0.0664, 0.902], ["O", "8g", 0.25, 0.075, 0.2457]], "relaxed_in": "r²SCAN", "starting_structure": "a calculated one from the Materials Project"}, "ground_state": {"method": "r²SCAN", "program": "dft", "energy_above_hull_meV_per_atom": 0, "magnetic_order": "none"}, "notes_on_the_results": {"notes": ["The conductivity isn't settled, since the calculation gives its phonons a mean width of 14.1% of their frequencies, which is too wide for the method, whose limit is 8%. That width may be the method's error, since the crystal has stiff bonds, with phonons up to 1140 cm⁻¹, and where such bonds swing, as in a molecular ion, this method can overstate four-phonon scattering. Without four-phonon scattering, whose calculated rates are unsure once they are so high, the mean width would be 5.5%. The fitted force constants give no imaginary phonon.", "The solution itself came to 0.74 W/(m K), as a mean over directions. That and the figures below may be far off, and count as no values. In our tests, crystals that were too anharmonic mostly came out at 0.4 to 0.9 times their measured conductivities, but CuI at 4 times. The force constants were fitted to the forces in 44 randomly displaced supercells, with Born charges found by perturbation theory with r²SCAN.", "By direction, the solution came to 0.83 W/(m K) in the plane of a and b, and 0.55 along c.", "The heat capacity is 1.87 MJ/(m³ K). In displacements as large as classical thermal motion's, the cubic forces are 15% of the harmonic ones. The strongest bonds set that figure, which says little of a loosely held atom. Over all the modes, most of which carry little heat, the phonons' widths are on average 14.1% of their frequencies, and would be 5.5% without four-phonon scattering. Four-phonon collisions make 40% of the scattering of those that carry the heat.", "Half of the heat is carried by phonons below 48 cm⁻¹, and nine tenths below 353, in a spectrum that reaches 1140 and whose widest gap runs from 618 to 758. Half is carried by free paths of over 2.7 nm, in modes that hold 1.1% of the heat capacity. Half is carried by phonons that are faster than 2.3 km/s, and half by those that live longer than 1.2 ps. These medians follow whichever modes still carry the heat, so more scattering can raise them.", "By frequency, in steps of 100 cm⁻¹ from zero, the shares of the heat are 73, 7, 3, 11, 0 and 2%, with 4% above 600. By branch, counted from the lowest at each wavevector, the first 6 carry 17, 24, 7, 9, 4 and 2%, and the other 96 together 38%.", "These are the 8 modes with the largest shares of the heat on this mesh of 147 wavevectors, each with its number of equivalent wavevectors, its frequency, speed and lifetime, and their joint share: branch 2 at q = (1/7, 0, 0), ×4, 17 cm⁻¹, 2.5 km/s, 11 ps, 5.8%; branch 4 at q = (1/7, 0, 0), ×4, 40 cm⁻¹, 5.3 km/s, 2.1 ps, 5.1%; branch 2 at q = (1/7, 0, 1/3), ×8, 34 cm⁻¹, 2.8 km/s, 3.3 ps, 4.8%; branch 3 at q = (0, 0, 1/3), ×2, 41 cm⁻¹, 4.1 km/s, 4.1 ps, 4.5%; branch 2 at q = (1/7, 1/7, 0), ×4, 36 cm⁻¹, 3.2 km/s, 5.2 ps, 4.2%; branch 1 at q = (1/7, 1/7, 1/3), ×8, 35 cm⁻¹, 2.4 km/s, 2.7 ps, 2.5%; branch 1 at q = (1/7, 0, 0), ×4, 13 cm⁻¹, 1.9 km/s, 8.7 ps, 2.5%; branch 1 at q = (0, 0, 1/3), ×2, 23 cm⁻¹, 2.3 km/s, 6.5 ps, 2.3%. The modes nearest Γ also stand for the longer waves that the mesh misses, so their shares, and those of the lowest frequencies, depend on the mesh. The four-phonon rates are sampled at random, so the lifetime and share of a mode that is scattered mostly that way can be far off.", "It would be 54% higher without four-phonon scattering, the same with one isotope of each element, and the same by relaxation times. Tunnelling between modes gives 50% of it, or 0.37 W/(m K), which is left out of the shares of the heat above. Our own correction for the longest sound waves, which phono3py's mesh samples poorly, gives 8% of the conductivity. In grains of 100 nm, whose walls scatter every phonon, it is 0.71 W/(m K), or 96% as much. That includes 0.37 W/(m K) of tunnelling, which was calculated again with the walls' scattering added to the modes' widths. Of the heat in those grains, tunnelling aside, half is carried below 52 cm⁻¹ and nine tenths below 361, and the lowest three branches carry 44%. With tunnelling, the conductivity within such a grain is 0.80 W/(m K) along a, 0.80 along b and 0.52 along c. Tunnelling isn't calculated again for the mean values without four-phonon scattering and with one isotope of each element, but is held at 0.37 W/(m K).", "By the fitted force constants, the lowest optical mode at Γ is 36 cm⁻¹, moving the atoms mostly perpendicular to c, with 64% of its kinetic energy on K and 36% on O (19% on O3 and 17% on O2); and the lowest mode of the waves that double the cell, at Z, is 33 cm⁻¹, moving the atoms mostly perpendicular to c, with 46% of its kinetic energy on U, 25% on O (10% on O3) and 21% on K. Under 40 cm⁻¹ the fit can be off by tens of cm⁻¹, and can hide a weak instability. A mode can be low because its atoms are heavy, so these shares needn't show which atom is held most loosely.", "At 300 K its phonons are strongly damped. Heat then also shifts their frequencies, which is left out, and can change the value by a third or more. The widths and the four-phonon share may be too high, and the conductivity too low, since the crystal has stiff bonds, with phonons up to 1140 cm⁻¹, and where such bonds swing, as in a molecular ion, this method can overstate four-phonon scattering.", "A separate calculation of its harmonic spectrum, by frozen waves, found no imaginary mode at its own wavevectors."]}, "run_times": {"this_property": ["Drawing of randomly displaced supercells: 2 s on 4 vCPUs (AMD EPYC).", "r²SCAN single point, 48 runs: from 12 s (102 atoms, 2 k-points) to 73 s (170 atoms, 6 k-points) on 16 vCPUs (AMD EPYC), summing to 19 min.", "r²SCAN DFPT permittivity and Born charges with their ground state (34 atoms, 36 k-points, 144-point k-mesh for the field's response in a reduced basis): 4.8 min on 16 vCPUs (AMD EPYC).", "phono3py and FourPhonon, phonon Boltzmann transport with three-phonon scattering and randomly sampled four-phonon processes, after a fit of force constants to given forces (34 atoms, 147 three-phonon q-points): 5.4 min on 16 vCPUs (AMD EPYC).", "Together these used 7.9 vCPU-hours."]}}